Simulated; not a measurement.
{"formula": "AcRhTeO6", "space_group": "P312", "property": "effective masses", "method": {"name": "r²SCAN without spin–orbit coupling or phonons, as the bare bands' conductivity masses, averaged over each edge's carriers at 300 K", "program": "The DFT code and BoltzTraP2 26.3.1"}, "notes": ["A carrier's mass is the harmonic mean over directions.", "The distance to the next band is the least at one k-point, among the states within 0.1 eV of the edge.", "Spin–orbit coupling on its heavy atoms can change the masses markedly.", "Coordinates of k are in the reciprocal axes of the conventional cell.", "The remaining notes are on the crystal's structure and ground state.", "In our tests on compounds of Rh, Ir, Pd, Pt or Au with oxygen or a halogen, the gap in r²SCAN was typically 30 to 50% narrower than HSE06's, which may itself be too wide."], "caution": "Some of these results are doubtful; see the notes after them.", "structure": {"cell": {"a": 5.266, "c": 5.384}, "sites": [["Rh", "1a", 0, 0, 0], ["Ac", "1d", "1/3", "2/3", 0.5], ["Te", "1e", "2/3", "1/3", 0], ["O", "6l", 0.3471, 0.0434, 0.7975]], "relaxed_in": "r²SCAN", "starting_structure": "a calculated one from the Alexandria database"}, "values": {"electron_mass_mₑ": 2.0, "electron_masses_by_direction_mₑ": {"in the ab plane": 1.6, "along c": 3.9}, "electron_density_of_states_mass_mₑ": 3.2, "effective_density_of_conduction_states_at_300_K_per_cm3": 1.4e+20, "conduction_bottom_at": "near k = (0.66, −0.33, 0.13)", "distance_to_the_next_conduction_band_eV": 0.38, "hole_mass_mₑ": 7.2, "hole_masses_by_direction_mₑ": {"in the ab plane": 6.8, "along c": 8.2}, "hole_density_of_states_mass_mₑ": 13, "effective_density_of_valence_states_at_300_K_per_cm3": 1.2e+21, "valence_top_at": "M", "distance_to_the_next_valence_band_eV": 0.02}, "ground_state": {"method": "r²SCAN", "program": "dft", "energy_above_hull_meV_per_atom": 0, "magnetic_order": "none"}, "notes_on_the_results": {"notes": ["HSE06 puts the conduction bottom at Γ, so the electrons' masses may differ from these."], "on_the_method": {"known_error": "We have no test on bands as narrow as its holes', whose masses depend strongly on the functional, and whose real carriers often hop as small polarons."}}, "run_times": {"this_property": ["r²SCAN single point with band energies, 3 runs (9 atoms, 81 k-points): from 10 s (bands at 1 k-point) to 24 s (bands at 81 k-points) on 4 vCPUs, summing to 50 s.", "r²SCAN single point with band energies, 3 runs (9 atoms, 81 k-points): from 12 s to 25 s (both of those: bands at 320 k-points) on 16 vCPUs, summing to 56 s.", "BoltzTraP2, band interpolation and Boltzmann transport (9 atoms, 5 bands, 382 irreducible k-points): 7 s on 4 vCPUs (Intel Xeon).", "Together these used 19 vCPU-minutes."]}}